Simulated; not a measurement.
{"defect": "a dangling bond on N, backed by two Si", "passivant": "Se in place of the N", "place": "0.2 Å into the Si from interface 2, Si(110) under nitrided SiO₂", "stack": "nitrided SiO₂ on Si(110)", "series": ["one dangling bond's passivants (at H131, a dangling bond on N, backed by two Si) in a stack of nitrided SiO₂ on Si(110), by the passivant", "Se in place of the X (X is the site's own atom), at the dangling bond that H131 leaves in a stack of nitrided SiO₂ on Si(110), and in stacks of the same bonding, by the channel's share of Ge"], "model": "The clean cell has 235 atoms and is 10.9 × 11.5 Å in the plane. It repeats 19 Å of Si and 13 Å of amorphous SiO₂, with no vacuum. In the plane the Si has r²SCAN's lattice constant (a = 5.444 Å). The film is one small, fully bonded network of about 2.3 g/cm³, which stands in for the glass. It has five N atoms near interface 1 and three near interface 2, but its band edges and permittivity are taken as the pure oxide's. The channel's atoms with one, two and three bonds to O or N number 11, 0 and 0 at interface 1, and 10, 0 and 1 at interface 2. The cell is one of 48 networks that were annealed by switching bonds under a model of springs, with four H atoms on chosen sorts of site. The learned potential PET-MAD relaxed the lowest, and r²SCAN chose among eight for a low energy, a clean gap, a small field in the channel and a usual density. The cell was aged until 47 anneals and pushes with PET-MAD proposed nothing that r²SCAN put 0.01 eV lower. r²SCAN then relaxed its atoms and its period. A real interface has many local structures, and this is only one.", "method": "Plane-wave PAW DFT in our DFT code, with waves that fade out about a cutoff of 510 eV and end at 561, the one k-point (¼, ¼, ¼) and 0.01 eV of Gaussian smearing. The meta-GGA r²SCAN and the screened hybrid HSE06 each relaxed all the atoms, at a fixed lattice. The learned potential PET-MAD, which knows no charge, relaxed 21 starts of the bare defect and 15 with the passivant, and proposed their forms. Rough neutral single points, and then the relaxed states' orbitals, suggested which charges could be stable with the Fermi level between about -1.6 and 2.7 eV on HSE06's scale below. No charge past ±4 was tried, nor past ±2 in a cell that differs from the clean one only by an O atom or an added H. r²SCAN relaxed the likeliest forms, and any that were built by rule, with the charge +4, +1, 0 or −1 when bare and +2 or 0 with the passivant. HSE06 relaxed the lowest of them, and further starts. Each charge's lowest state was then solved again with a free spin and a search for lower electronic states. A charge counts only if it stays at the defect, and its periodic images are removed by this study's own solution of Komsa and Pasquarello's model for layered dielectrics. The single points are only of the charges that HSE06 holds. So small a cell can't show a shallow level. A layer's band edges are calculated apart, in the same functional on a k-mesh, and lined up by the potential at its inner atoms. They are the bulk material's, and lack a thin layer's confinement, though a monolayer's are those of the lone sheet. A crystal's have r²SCAN's shift from spin–orbit coupling, which nothing else has, and a glass's lie in the tails of its bands. No energy has vibrations or temperature.", "known_errors": "Against 10 measured activation energies of H₂'s reaction with dangling bonds and of the H's loss, with zero-point terms, HSE06 was 0.35 eV off on average (16% of their size). That missed our marks, but beat predicting no change between like cases. The others' mean misses were: HISS 0.36 eV (17%), r²SCAN 0.39 eV (18%). At the Si and Ge of a channel, its barriers counted from H₂ in the gas were on average 0.33 eV too low (21%), and its energies to free an H atom 0.48 eV too high (18%). Some of the measured barriers count from H₂ dissolved in the oxide, which could move that first error by 0.1 eV (6%) either way. Those are all in Si, SiGe, SiC or SiO₂, and no other material's, passivant's or step's energy was checked. r²SCAN's anharmonic X–H stretches were on average 2.6% from 12 measured ones, some of them on free surfaces. That failed our check, as it did no better between like cases than predicting no change. Against 10 measured levels of dangling bonds at Si and SiC under SiO₂, HSE06 was 0.58 eV off on average (28% of the gap). That failed our check, as it did no better between like cases than predicting no change. On Si its +1/0 levels were on average 0.31 eV too low (28%), and its 0/−1 levels 0.13 eV too high (12%). On SiC those of a C adatom over a second-layer C, which may not be the measured centre, were 2.01 eV too high (62%). Against 46 measured levels of main-group defects in bulk crystals, placed in the middle of such stacks' channels, HSE06 gave a value for 43, and was 0.13 eV off on average (7% of the gap). That missed our marks, but beat predicting no change between like cases. Against 24 measured levels of transition metals placed likewise, HSE06 was 0.18 eV off on average (13% of the gap). That passed our check. Against 9 measured levels in insulators, which are less surely assigned, HSE06 gave a value for 7, and was 0.54 eV off on average (8% of the insulator's calculated gap), mostly too low. That missed our marks, but beat predicting no change between like cases. Against 36 measured valence offsets at insulators, HSE06 was 0.73 eV off on average (36% of their size), mostly too low. That missed our marks, but beat predicting no change between like cases. HSE06's isotropic hyperfine couplings were a median of 22% from 9 measured ones. That missed our marks, but beat predicting no change between like cases. A 4×4 k-mesh moved r²SCAN's formation energies of seven defects by up to 0.03 eV (about 1%) in a stack on Si that is 12 Å wide, and a Si vacancy's by 0.18 eV (about 5%) in one of 11 Å. The search for forms had one round unless the method says two, and it can miss a lower one, above all in a glass. After one round, a harder search put some charge over 0.1 eV lower in r²SCAN in 18 of 70 random defects, by 0.55 eV on average (19% of those formation energies) and up to 1.3. After two, a third round did so in 8 of 50 others, by 0.47 eV on average (23% of those formation energies) and up to 1.0. A state with fewer than two unpaired electrons had our DFT code's light search for lower electronic states, and its standard one lowered none of 180 such states. In 139 defects, VASP's r²SCAN levels on the same structures differed by 0.02 eV on average (0.8% of the first layer's HSE06 gap). In 73 cases drawn at random, a wider search from another seed found a passivated form over 0.1 eV lower in r²SCAN for 21, by up to 3.44 eV (74% of its binding energy). In 69 cases, VASP's r²SCAN binding energy on the same structures differed by 0.03 eV on average (0.5%).", "notes": ["Where a charge has rebonded, that goes into its binding and reaction energies too.", "Bare: In HSE06's charge +1 and 0 every held start rebonded, so that the defect left the site at which it was made, or spread into the glass. A level to a charge that stayed includes that rearrangement, which needn't be undone when the carrier returns.", "Bare: At a level outside the gap of Si, one of the two charges would in time give its carrier to those bands. It stays at the defect here, since this thin cell's gap is wider or its own atoms hold it.", "With the passivant: Other charges were tried only in r²SCAN, which gave none that HSE06 took up. This cell can't show a shallow level.", "With the passivant: The defect may have further levels in its own layer's wider gap, since a charge whose orbital lies in the bands of Si can't be kept on it here."], "conventions": "Edges, levels and orbitals count from each functional's own valence edge of Si, where that layer comes nearest to the bare defect. A built-in field makes that edge vary with depth, which moves any energy that changes the charge. A binding energy is what it takes to remove the passivant, and a reaction energy is negative where passivation gives energy off. A solid element has its r²SCAN structure, a dense k-mesh, and no spin unless it's Cr, Mn, Fe, Co or Ni. An energy at an edge or at mid-gap has the Fermi level there in Si, and each defect in its lowest held charge. Atoms keep their numbers in the clean stack, added ones follow those, and z runs across the layers. Each near atom is at its periodic image nearest the defect, so a bond may cross the cell's edge. An IAO charge is an atom's charge in our DFT code's intrinsic atomic orbitals.", "band_edges_eV": {"HSE06": {"Si": {"valence": 0.0, "conduction": 1.13}, "amorphous SiO₂": {"valence": -3.64, "conduction": 3.83}}, "HISS": {"Si": {"valence": 0.0, "conduction": 1.41}, "amorphous SiO₂": {"valence": -4.14, "conduction": 4.4}}, "TASK": {"Si": {"valence": 0.0, "conduction": 1.0}, "amorphous SiO₂": {"valence": -3.44, "conduction": 5.05}}, "r²SCAN": {"Si": {"valence": 0.0, "conduction": 0.76}, "amorphous SiO₂": {"valence": -3.07, "conduction": 3.29}}, "G₀W₀ from HSE06, in the bulk crystal, on HSE06's scale, with no like correction to the defect's levels": {"known_error": "G₀W₀'s edges aren't shown to be better than the hybrids'. It has no vertex terms or vibrations, its gap of Si is 1.41 eV, or 26% over the 1.12 measured at room temperature, and a start from r²SCAN made seven crystals' gaps 6 to 15% narrower.", "Si": {"valence": -0.55, "conduction": 0.86}}}, "reaction_energy_at_mid-gap_eV": {"exchanging atoms with trigonal Se and N₂ molecules": {"HSE06": 0.77, "HISS": 0.78, "r²SCAN": 0.96}}, "effect on the gap of Si": {"bare, it has a deep level in the gap, with a charge that has rebonded; with the passivant, it is neutral across the gap": ["HSE06", "HISS", "r²SCAN"]}, "lowest_held_charges_as_the_Fermi_level_rises_through_that_gap": {"bare": {"HSE06": ["+1", "0"], "HISS": ["+1", "0"], "TASK": ["+1", "0"], "r²SCAN": ["+1", "0"]}, "passivated": {"HSE06": ["0"], "HISS": ["0"], "r²SCAN": ["0"]}}, "charge_transition_levels_eV": {"bare": {"+1/0": {"HSE06": 0.59, "HISS": 0.67, "TASK": 0.4, "r²SCAN": 0.34}, "0/−1": {"HSE06": 1.39, "HISS": 1.7, "TASK": 1.13, "r²SCAN": 1.12}}, "passivated": "No deep level was found."}, "agreement_of_the_functionals": {"all_give_the_reaction_with_the_elements_one_sign": true, "all_give_one_effect_on_the_gap": true}, "bare_at_mid-gap_in_HSE06": [{"charge": "+1", "net_spin_moment_mu_B": 0, "atoms": [{"atom": "N130", "bonds_angstrom": {"Si3": 1.689, "Si160": 1.744, "Si1": 1.78}, "bond_angles_degrees": [104.1, 118.7, 129.4], "iao_charge": -1.06, "iao_charge_in_the_clean_stack": -1.04}, {"atom": "Si1", "bonds_angstrom": {"O199": 1.606, "N130": 1.78, "Si7": 2.317, "Si23": 2.403}, "bond_angles_degrees": [92.7, 101.7, 110.4, 111.1, 118.3, 122.8], "iao_charge": 0.9, "iao_charge_in_the_clean_stack": 0.51}, {"atom": "Si3", "bonds_angstrom": {"N130": 1.689, "Si4": 2.312, "Si14": 2.318}, "bond_angles_degrees": [116.7, 117.7, 125.4], "iao_charge": 0.63, "iao_charge_in_the_clean_stack": 0.4}], "new_bonds_angstrom": {"Si1–N130": 1.78}, "broken_bonds_angstrom": {"Si1–Si3": 2.74}, "largest_move_of_a_host_atom_angstrom": {"within 5 Å": 1.26, "beyond": 0.32}, "localised_orbitals": [{"eV": 0.75, "spin": "both", "filling": 0.0, "share_on_the_near_atoms": 0.63, "largest_shares": {"Si3": 0.35}}], "included_correction_for_periodic_images_eV": 0.03}], "passivated_in_HSE06": [{"charge": "0", "net_spin_moment_mu_B": 0, "atoms": [{"atom": "Se236", "bonds_angstrom": {"Si160": 2.215, "Si3": 2.246}, "bond_angles_degrees": [106.8], "iao_charge": -0.3}], "new_bonds_angstrom": {"Si3–Se236": 2.25, "Si160–Se236": 2.22}, "largest_move_of_a_host_atom_angstrom": {"within 5 Å": 1.02, "beyond": 0.98}, "included_correction_for_periodic_images_eV": 0.0, "near_atoms_angstrom": {"Se236": [0.0, 0.0, 0.0], "Si160": [0.51, 2.1, -0.5], "Si3": [-1.61, 0.08, 1.56], "O180": [0.6, 1.91, -2.09], "O232": [-0.08, -2.13, -2.0], "O194": [1.91, -2.29, -0.23], "O224": [1.97, 2.43, 0.06], "Si14": [-0.12, 0.01, 3.35], "Si146": [0.89, -3.12, -1.16], "N129": [-0.52, 3.45, -0.42], "Si6": [2.61, -2.03, 1.25], "Si4": [-2.65, -2.02, 1.38], "Si2": [2.7, 2.0, 1.48], "Si156": [1.45, 1.14, -3.2], "O214": [2.75, 0.56, -2.41], "Si1": [-2.89, 2.02, 1.32], "O195": [0.6, -0.04, -3.86]}}], "charges_tried_and_not_held_with_the_passivant": {"r²SCAN": {"+2": "a hole lay in the stack's own filled states, wholly or in part"}}, "run_times": ["r²SCAN relaxation in our DFT code, 12 runs (234 to 235 atoms): 43 to 754 s each on 16 vCPUs (AMD EPYC, Intel Xeon).", "search of the defect's forms with the learned potential PET-MAD, 2 runs (234 atoms): 344 to 421 s each on 16 vCPUs (AMD EPYC).", "r²SCAN single point with a search for lower states in our DFT code, 4 runs (234 to 235 atoms): 89 to 229 s each on 16 vCPUs (AMD EPYC, Intel Xeon).", "r²SCAN rough single points on the proposed forms in our DFT code, 4 runs (234 atoms): 63 to 154 s each on 16 vCPUs (AMD EPYC, AMD EPYC 9755, Intel Xeon).", "HSE06 relaxation in our DFT code (235 atoms): 224 s on 16 vCPUs (AMD EPYC).", "HSE06 single point with a search for lower states in our DFT code, 4 runs (234 to 235 atoms): 28 to 41 s each on one H200.", "HSE06 relaxation in our DFT code, 4 runs (234 atoms): 15 to 21 s each on one H200.", "HISS single point with a search for lower states in our DFT code, 3 runs (234 atoms): 48 to 88 s each on one H200.", "HISS single point with a search for lower states in our DFT code, 2 runs (234 to 235 atoms): 48 s each on one H100.", "TASK single point with a search for lower states in our DFT code, 4 runs (234 to 235 atoms): 95 to 410 s each on 16 vCPUs (AMD EPYC, Intel Xeon).", "r²SCAN relaxation in our DFT code, 6 runs (234 to 235 atoms): 12 to 17 s each on one H100.", "r²SCAN single point with a search for lower states in our DFT code (234 atoms): 11 s on one H100.", "HSE06 relaxation in our DFT code (234 atoms): 18 s on one H100.", "HSE06 single point with a search for lower states in our DFT code (234 atoms): 33 s on one H100."]}